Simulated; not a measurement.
{"formula": "Ti2Au8Al", "space_group": "Immm", "property": "relaxed structure and formation energy", "method": {"name": "r²SCAN", "program": "our DFT code", "known_error": "On alloys and other crystals with few anions or none in our tests, it missed measured formation enthalpies by 0.05 eV per atom and volumes by 1.5% on average. Its competing phases and elements may have used any of our builds. Put on one zero, their energies agreed within 0.13 meV per atom in nine of ten, but about one magnetic run in fifty ended in another state."}, "notes": ["A learned potential took the relaxation's first steps, and DFT finished it. No distortion of lower symmetry was looked for, except any that an order of spins or orbitals brings, so the crystal may be unstable against one.", "The values with spin–orbit coupling rest on a further run, with no atom moved. All the others leave it out. In our tests on six compounds, our DFT code and VASP differed by 0.01 eV per atom on average in the coupling's effect on the formation energy.", "The hull is built from a list of measured and predicted phases of these elements, in the same method. Most of those were relaxed by a learned potential and then loosely by DFT, which in a few left the potential's cell as it was.", "In our tests the cohesive energies of 22 transition metals missed by 0.4 eV per atom on average, and a compound carries its elements' errors in proportion.", "The states at the Fermi level are averaged over about 0.1 eV.", "A label such as Au1 counts that element's sites, in the structure's order.", "The formation energy is relative to ω-Ti (lower in r²SCAN than its usual form), fcc Au and fcc Al.", "Our list of phases has no other structure of this formula, so none was compared."], "values": {"formation_energy_eV_per_atom": -0.297, "energy_above_hull_meV_per_atom": 75, "cohesive_energy_eV_per_atom": 3.96, "band_gap_eV": 0.0, "states_at_fermi_level_per_eV_per_atom": 0.48, "unenhanced_sommerfeld_coefficient_mJ_per_K2_per_mol_of_atoms": 1.14, "density_g_per_cm3": 14.89, "volume_Å3_per_atom": 17.21, "magnetic_order": "none", "formation_energy_with_spin_orbit_eV_per_atom": -0.323, "band_gap_with_spin_orbit_eV": 0.0, "states_at_fermi_level_with_spin_orbit_per_eV_per_atom": 0.49, "dimensions_of_bonding": 3, "is_polar": false, "nearest_neighbours_Å": {"Au–Al": 2.54, "Au–Au": 2.78, "Ti–Au": 2.78}, "neighbours": {"Ti": "12 Au (10 at 2.78 to 2.86 and 2 at 3.30 Å)", "Au1": "7 Au (1 at 2.78, 2 at 2.84 and 4 at 2.87 Å), 2 Ti at 2.86 Å and 2 Al at 2.97 Å", "Au2": "8 Au (2 at 2.82, 2 at 2.84 and 4 at 2.98 Å), 4 Ti (2 at 2.83 and 2 at 3.30 Å) and 2 Al at 3.12 Å", "Au3": "1 Al at 2.54 Å, 3 Ti (1 at 2.78 and 2 at 2.81 Å) and 6 Au at 2.82 to 2.98 Å", "Al": "12 Au (4 at 2.54, 4 at 2.97 and 4 at 3.12 Å) [distorted cuboctahedron]"}, "shortest_distances_of_other_pairs_Å": {"Ti–Al": 3.78}, "lowest_mixture_of_other_formulas": [{"formula": "TiAu4Al", "space_group": "Cmmm", "share_of_atoms": 0.545, "formation_energy_eV_per_atom": -0.428, "structure_is_by_analogy": true}, {"formula": "TiAu4", "space_group": "I4/m", "share_of_atoms": 0.455, "formation_energy_eV_per_atom": -0.305, "structure_is_from": "the Materials Project"}], "energy_above_that_mixture_meV_per_atom": 75}, "structure": {"cell": {"a": 4.588, "b": 6.565, "c": 12.574}, "sites": [["Ti", "4i", 0, 0, 0.199], ["Au", "4g", 0, 0.2118, 0], ["Au", "4j", 0.5, 0, 0.3313], ["Au", "8l", 0, 0.2841, 0.3627], ["Al", "2c", 0.5, 0.5, 0]], "relaxed_in": "r²SCAN", "before_relaxation": {"source": "a calculated one from the Alexandria database", "space_group": "Immm", "cell": {"a": 4.63, "b": 6.603, "c": 12.734}, "sites": [["Ti", "4i", 0, 0, 0.1989], ["Au", "4g", 0, 0.2124, 0], ["Au", "4j", 0.5, 0, 0.3308], ["Au", "8l", 0, 0.2833, 0.3624], ["Al", "2c", 0.5, 0.5, 0]]}}, "notes_on_the_results": {"notes": ["No lower state came from starting with parallel or opposed spins. The first, coarse run had moments, which died in the relaxation."]}, "run_times": {"relaxation_and_ground_state": ["The learned potential PET-MAD, first guess at the structure, which DFT may not use (11 atoms): 17 s on 4 vCPUs (AMD EPYC).", "Our DFT code, r²SCAN single point, 9 runs (11 atoms): from 11 s (160 k-points, light settings) to 38 s (48 k-points, spin-polarised) on 4 vCPUs (Intel Xeon), summing to 3.4 min.", "Our DFT code, r²SCAN single point, 4 runs (22 atoms, spin-polarised, light settings): from 13 s (80 k-points) to 50 s (96 k-points) on 16 vCPUs, summing to 2.2 min.", "Our DFT code, r²SCAN relaxation, 2 runs (11 atoms, 192 k-points, spin-polarised, 6 steps): 17 to 54 s each on 16 vCPUs.", "Our DFT code, r²SCAN single point with band energies (11 atoms, 240 k-points, bands at 193 k-points): 17 s on 16 vCPUs (Intel Xeon).", "Our DFT code, r²SCAN single point with density of states (11 atoms, 135 k-points, 1,080-point k-mesh for the density of states): 31 s on 16 vCPUs (Intel Xeon).", "Our DFT code, r²SCAN+SOC single point with density of states (11 atoms, 135 k-points, 1,080-point k-mesh for the density of states): 1.9 min on 16 vCPUs (Intel Xeon).", "Together these used 1.9 vCPU-hours."]}}